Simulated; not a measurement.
{"formula": "Rb2SeI2Br4", "space_group": "I4/m", "property": "refractive index and optical absorption", "method": {"name": "r²SCAN+rVV10 by independent particles, moved to HSE06's gap, without excitons, local fields, phonons or spin–orbit coupling", "program": "dft", "known_error": "In our tests on 54 crystals with direct gaps over 1.2 eV, it missed the refractive index measured below the gap by 3% on average, while Abbe numbers were about a quarter too high, and absorption near the edge was often only half the measured."}, "notes": ["The onsets share the error of HSE06's gap. In our tests on 150 semiconductors to which it gave 1 to 4 eV, HSE06 missed the measured gap by 0.3 eV on average, and was up to about 1 eV too narrow in ionic ones.", "Coordinates of k are in the reciprocal axes of the conventional cell.", "The remaining notes are on the crystal's structure and ground state.", "The gap of a halide in r²SCAN+rVV10 is typically 25 to 35% too narrow, by our tests.", "With spin–orbit coupling a gap in r²SCAN+rVV10 is usually too narrow, so it needn't be nearer the real one than the gap without."], "caution": "Some of these results are doubtful; see the notes after them.", "values": {"refractive_index_at_long_wavelengths": 2.45, "electronic_permittivity": 6.01, "refractive_index_at_589_nm": 3.01, "refractive_index_at_589_nm_by_polarisation": {"across c": 2.69, "along c": 3.55}, "birefringence_at_long_wavelengths": 0.329, "birefringence_at_589_nm": 0.853, "abbe_number": null, "onset_of_direct_absorption_at_1_per_μm_eV": 2.22, "onset_above_band_gap_eV": 0.35, "onset_of_direct_absorption_at_10_per_μm_eV": 2.44, "direct_absorption_at_589_nm_per_μm": 0, "efficiency_of_an_ideal_solar_cell_0.5_μm_thick_by_direct_absorption_percent": 14.5}, "structure": {"cell": {"a": 7.582, "c": 10.926}, "sites": [["Rb", "4d", 0, 0.5, 0.25], ["Se", "2a", 0, 0, 0], ["I", "4e", 0, 0, 0.2564], ["Br", "8h", 0.2159, 0.2644, 0]], "relaxed_in": "r²SCAN+rVV10", "starting_structure": "a calculated one, made by putting other elements into a structure from the Materials Project or the Crystallography Open Database and relaxing it with the learned potential PET-OMat"}, "ground_state": {"method": "r²SCAN+rVV10", "program": "dft", "energy_above_hull_meV_per_atom": 21, "magnetic_order": "none"}, "notes_on_the_results": {"notes": ["Every transition is moved up by 0.52 eV, which makes the least direct gap 2.22 eV, as in HSE06. The band gap in HSE06 is 1.88 eV, and without phonons nothing is absorbed between the two.", "The transition across r²SCAN+rVV10's least direct gap, at the zone-boundary point k = (0.5, 0, 0.5), is allowed: its Kane energy 2|p|²/m is 1.70 eV, as a mean over polarisations (0.35 across c and 4.4 along c).", "The polarisations' onsets lie close together: their spread, from where one reaches 1 per μm to where all do, is 0.04 eV.", "Up to 9 eV, the mean ε₂, smoothed by 0.1 eV, has peaks of 8.7 at 2.9 eV and 10 at 3.6 eV.", "The mean index rises by 0.7694 from 656 to 486 nm, for an Abbe number of 2.6, which doesn't count, since the crystal absorbs at or near those wavelengths.", "Sunlight (AM1.5G) offers 17.6 mA/cm² above the band gap of 1.88 eV, of which a film 500 nm thick on a mirror, with no reflection at its front, absorbs 10.1 by direct transitions. With only the radiative loss of a perfect absorber with that gap, a film's efficiency would be 14.5%. With so indirect a gap a real film also absorbs with a phonon's help, as silicon does, and could be far more efficient.", "Spin–orbit coupling, which is left out, narrows the least direct gap by 0.22 eV, and may move the onsets by as much. The absorption at 589 nm could then be much stronger."]}, "run_times": {"this_property": ["HSE06 single point (9 atoms, 4×4×4 k-mesh): 22 s on 16 vCPUs (Intel Xeon).", "r²SCAN+rVV10 single point with independent-particle optics (9 atoms, 4×4×4 k-mesh, 102 bands, k·p interpolation between the k-points): 33 s on 4 vCPUs (Intel Xeon).", "r²SCAN+rVV10 single point with independent-particle optics (9 atoms, 4×4×4 k-mesh, 1 k-point for the optics, 19 empty bands): 24 s on 4 vCPUs (Intel Xeon).", "Together these used 9.7 vCPU-minutes."]}}